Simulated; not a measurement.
{"formula": "Cu3VTe3Se", "space_group": "R3m", "property": "Raman spectrum", "method": {"name": "harmonic modes at Γ, from force constants, Born charges and Raman tensors by perturbation theory in r²SCAN, with Placzek's formula for a powder's areas at 532 nm and 300 K, off resonance", "program": "The DFT code, with our own scripts for the modes, their symmetries and their areas", "known_error": "In our tests on 40 insulators, half of 110 measured Raman lines were met within 1.4%, and nine in ten within 7%; the line of largest area was the one that is measured strongest in 8 of 10 crystals (whose spectra we took from memory), and no efficiency was set against a measured one."}, "notes": ["Strongest means of largest area. Widths aren't calculated, and a narrow line may stand taller.", "Only a few kinds of bond are examined in naming a mode's motion, so it may also stretch others.", "Polar modes are given at their transverse frequencies, with only the Raman area that is scattered within about 15 cm⁻¹ of those. Their longitudinal and oblique waves scatter at other frequencies, and are left out of the lines, the total and the shares.", "Copper's filled 3d levels lie too high in r²SCAN, which often makes the gap far too narrow, so the electrons' response may be several times too large.", "Stability away from Γ wasn't calculated.", "The values leave out spin–orbit coupling.", "The remaining notes are on the crystal's structure and ground state.", "r²SCAN puts Cu's and Ag's filled d levels too high, so such a compound's gap is typically 0.6 to 1.1 eV too narrow, and can close."], "caution": "Some of these results are doubtful; see the notes after them.", "structure": {"cell": {"a": 8.174, "c": 10.265}, "sites": [["Cu", "9b", 0.1638, 0.8362, 0], ["V", "3a", 0, 0, 0.1662], ["Te", "9b", 0.1704, 0.8296, 0.2496], ["Se", "3a", 0, 0, 0.9379]], "relaxed_in": "r²SCAN", "starting_structure": "a calculated one from the Materials Project"}, "values": {"lines_allowed_by_symmetry": 12, "strongest_line_cm-1": 183, "strongest_line_percent_of_area": 58, "strongest_line_efficiency_1e-9_per_cm_per_sr": 15000, "total_efficiency_1e-9_per_cm_per_sr": 26000, "lines": [{"frequency_cm-1": 68, "symmetry": "E", "area_percent_of_strongest": 1, "kinetic_energy_and_motion": "Cu 44%, Te 43%"}, {"frequency_cm-1": 104, "symmetry": "E", "area_percent_of_strongest": 11, "kinetic_energy_and_motion": "Te 64%, Cu 27%"}, {"frequency_cm-1": 111, "symmetry": "A1", "area_percent_of_strongest": 12, "kinetic_energy_and_motion": "Te 42%, Se 28%, Cu 22%"}, {"frequency_cm-1": 151, "symmetry": "E", "area_percent_of_strongest": 30, "kinetic_energy_and_motion": "Te 75%"}, {"frequency_cm-1": 159, "symmetry": "E", "area_percent_of_strongest": 6, "kinetic_energy_and_motion": "Cu 79%"}, {"frequency_cm-1": 159, "symmetry": "A1", "area_percent_of_strongest": 5, "kinetic_energy_and_motion": "Cu 81%; stretches Cu–Se"}, {"frequency_cm-1": 180, "symmetry": "E", "area_percent_of_strongest": "<1", "kinetic_energy_and_motion": "Cu 63%, Te 33%"}, {"frequency_cm-1": 180, "symmetry": "A1", "area_percent_of_strongest": "<1", "kinetic_energy_and_motion": "Cu 67%, Te 33%"}, {"frequency_cm-1": 183, "symmetry": "A1", "area_percent_of_strongest": 100, "kinetic_energy_and_motion": "Te 63%, Se 33%"}, {"frequency_cm-1": 200, "symmetry": "E", "area_percent_of_strongest": 1, "kinetic_energy_and_motion": "Se 50%, Cu 47%; stretches Cu–Se"}, {"frequency_cm-1": 299, "symmetry": "E", "area_percent_of_strongest": 2, "kinetic_energy_and_motion": "V 80%, Te 16%"}, {"frequency_cm-1": 329, "symmetry": "A1", "area_percent_of_strongest": "<1", "kinetic_energy_and_motion": "V 71%, Se 24%; stretches V–Se"}], "optical_modes_by_where_symmetry_allows_them": {"Raman and infrared": "5A1 + 7E", "neither Raman nor infrared": "2A2"}, "mean_electronic_permittivity": 9.57}, "ground_state": {"method": "r²SCAN", "program": "dft", "energy_above_hull_meV_per_atom": 2, "magnetic_order": "none"}, "notes_on_the_results": {"notes": ["In the vibration at 183 cm⁻¹, with the largest move of an atom taken as 0.1 Å, the first-order changes of length include +0.06 Å for V–Se (2.34 Å long), +0.03 Å for Cu–Se (2.40 Å long), +0.02 to +0.03 Å for Cu–Te (2.56 Å long) and +0.08 Å for V–Te (2.56 Å long).", "With a least direct gap of only 1.08 eV in r²SCAN, the Raman strengths are rough, and in our test a gap of 1.2 eV gave ZnO the wrong strongest line. They grow fast as a gap narrows, so any error in the gap shows in them, and a laser of 2.33 eV that is near the real gap, or above it, gives other strengths, by resonance."]}, "run_times": {"this_property": ["r²SCAN DFPT Γ-point phonons, permittivity and Born charges with their ground state (8 atoms, 108 k-points, 256-point k-mesh for the density and further k-points of its own for the field's response): 55 s on 16 vCPUs (AMD EPYC).", "r²SCAN DFPT Raman tensors and χ⁽²⁾ with their ground state (8 atoms, 4×4×4 k-mesh, 6×6×6 k-mesh for the density and further k-points of its own for the field's response): 1.8 min on 16 vCPUs (AMD EPYC).", "Together these used 44 vCPU-minutes."]}}